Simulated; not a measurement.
{"formula": "Ti4ON3", "space_group": "Pm-3m", "property": "phonon-limited electrical resistivity", "method": {"name": "Harmonic phonons and their coupling to the electrons by linear response in r²SCAN, without spin–orbit coupling, and then the Boltzmann equation, whose result our own script scales to the converged plasma energy", "program": "dft", "known_error": "In our tests it gave 0.35 to 1.6 times the measured resistivities of 37 compounds, and typically 0.85 times."}, "notes": ["The resistivity is the ordered model's. Scattering by disorder is left out, and can far outweigh the phonons', so the disordered alloy's may be many times higher.", "The mesh of phonons stands for a supercell 13 Å wide. The electrons' smearing of 0.4 eV, with which the phonons were calculated, can hide a weak charge-density wave.", "In our tests on 20 superconductors, λ in r²SCAN was typically 1.5 times the value inferred from experiment."], "caution": "Some of these results are doubtful; see the notes after them.", "structure": {"cell": {"a": 4.238}, "sites": [["Ti", "1a", 0, 0, 0], ["Ti", "3c", 0, 0.5, 0.5], ["O", "1b", 0.5, 0.5, 0.5], ["N", "3d", 0.5, 0, 0]], "relaxed_in": "r²SCAN", "starting_structure": "an ordered model of a disordered alloy, made by putting other elements into a structure from the Materials Project or the Crystallography Open Database and relaxing it with the learned potential PET-OMat"}, "values": {"resistivity_300K_microohm_cm": 28, "resistivity_rise_300K_percent_per_K": 0.39, "resistivity_77K_microohm_cm": 3.3, "resistivity_of_8nm_wire_along_best_of_three_axes_300K_microohm_cm": 33, "current_weighted_mean_free_path_300K_nm": 2.2, "drude_lifetime_300K_fs": 3.0, "electronic_thermal_conductivity_by_wiedemann_franz_300K_W_per_m_K": 26, "plasma_energy_eV": 7.7, "root_mean_square_fermi_speed_1e6_m_per_s": 0.67, "states_of_both_spins_at_fermi_level_per_eV_per_atom": 0.47, "electron_phonon_coupling_lambda": 1.19, "transport_electron_phonon_coupling": 1.66, "phonon_energy_below_which_half_of_the_transport_coupling_lies_meV": 21, "phonon_energy_below_which_half_of_the_resistivity_at_77K_lies_meV": 18}, "ground_state": {"method": "r²SCAN", "program": "dft", "energy_above_hull_meV_per_atom": 59, "magnetic_order": "none"}, "notes_on_the_results": {"notes": ["In μΩ cm, the resistivity is 1207 times the transport coupling, λ_tr, over the square of the plasma energy in eV, times 0.91 for how fully 300 K excites the phonons, and times 0.91 for the rest: the current favours the states that scatter least, and the bands change within kT of the Fermi level. The rise with temperature and the value at 77 K are by Ziman's formula, which at 77 K lay 10 to 80% above the full Boltzmann equation in our tests.", "The mean free path is so short that a real crystal's resistivity would begin to saturate, below the value given. The wire is a square one along an edge of the cubic cell, whose walls scatter every electron diffusely. Wires in other directions may differ: in our two tests on cubic metals, they gave up to 7% more in NiAl, and about twice as much in ReO₃.", "The mean free path isn't scaled to the converged plasma energy, and its convergence with the mesh for the Fermi surface wasn't checked. With an eighth of the points on the mesh for the Fermi surface, the resistivity comes out 3% higher, and the wire's differs by 6%. The full mesh's density of states is within 3% of the converged one. The phonons' own mesh wasn't refined. The phonons were calculated directly at none of the wavevectors that would double the primitive cell, so an instability there could be missed. Correcting the interpolated phonons on a finer mesh of k-points moves λ by 16%, so it is rougher than usual."]}, "run_times": {"this_property": ["r²SCAN single point, 2 runs (8 atoms): 4 s (108 k-points) and 6 s (1,372 k-points) on 4 vCPUs (AMD EPYC).", "r²SCAN relaxation (8 atoms, 500 k-points, 2 steps): 5 s on 4 vCPUs (AMD EPYC).", "r²SCAN DFPT electron–phonon coupling with its ground state, Boltzmann resistivity and Eliashberg equations (8 atoms, 9×9×9 k-mesh, 3×3×3 q-mesh, 20×20×20 fine k- and q-mesh): 47 min on 16 vCPUs (AMD EPYC).", "Together these used 13 vCPU-hours."]}}